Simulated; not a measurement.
{"formula": "Ag2GeO3", "space_group": "Cmc2_1", "property": "effective masses", "method": {"name": "r²SCAN without spin–orbit coupling or phonons, as the bare bands' conductivity masses, averaged over each edge's carriers at 300 K", "program": "The DFT code and BoltzTraP2 26.3.1"}, "notes": ["A carrier's mass is the harmonic mean over directions.", "The distance to the next band is the least at one k-point, among the states within 0.1 eV of the edge.", "Coordinates of k are in the reciprocal axes of the conventional cell.", "The remaining notes are on the crystal's structure and ground state.", "r²SCAN puts Cu's and Ag's filled d levels too high, so such a compound's gap is typically 0.8 to 1.5 eV too narrow, and can close."], "caution": "Some of these results are doubtful; see the notes after them.", "values": {"electron_mass_mₑ": 0.35, "electron_masses_by_direction_mₑ": {"along b": 0.31, "along c": 0.32, "along a": 0.44}, "electron_density_of_states_mass_mₑ": 0.34, "effective_density_of_conduction_states_at_300_K_per_cm3": 5e+18, "conduction_bottom_at": "Γ", "distance_to_the_next_conduction_band_eV": 4.27, "hole_mass_mₑ": 2.5, "hole_masses_by_direction_mₑ": {"along a": 1.3, "along c": 4.5, "along b": 5.0}, "hole_density_of_states_mass_mₑ": 3.8, "effective_density_of_valence_states_at_300_K_per_cm3": 1.9e+20, "valence_top_at": "near k = (1, 0.11, 0)", "distance_to_the_next_valence_band_eV": 0.0}, "structure": {"cell": {"a": 9.841, "b": 6.78, "c": 5.134}, "sites": [["Ag", "8b", 0.1498, 0.093, 0], ["Ge", "4a", 0, 0.3605, 0.502], ["O", "4a", 0, 0.4026, 0.1563], ["O", "8b", 0.1485, 0.2372, 0.5809]], "relaxed_in": "r²SCAN", "starting_structure": "a calculated one from the Open Quantum Materials Database"}, "ground_state": {"method": "r²SCAN", "program": "dft", "energy_above_hull_meV_per_atom": 41, "magnetic_order": "none"}, "notes_on_the_results": {"notes": ["The gap of these bands, 0.30 eV, is well under HSE06's with spin–orbit coupling, 1.18, so their edges may be other states than the real ones, or have other shapes.", "The remaining notes are on the crystal's structure and ground state.", "Another structure of this formula, one from the Materials Project in space group P2_12_12_1, lies 26 meV per atom below the crystal."], "on_the_method": {"known_error": "These bands' gap is far from HSE06's, which our tests don't cover, and a light band's mass can then be off by a factor of two or more."}}, "run_times": {"this_property": ["r²SCAN single point with band energies, 2 runs (12 atoms, 144 k-points): 20 s (bands at 58 k-points) and 21 s (bands at 71 k-points) on 4 vCPUs (AMD EPYC).", "r²SCAN single point with band energies, 4 runs (12 atoms, 144 k-points): from 16 s (bands at 251 k-points) to 22 s (bands at 320 k-points) on 16 vCPUs (AMD EPYC), summing to 74 s.", "BoltzTraP2, band interpolation and Boltzmann transport (12 atoms, 4 bands, 623 irreducible k-points): 23 s on 4 vCPUs (AMD EPYC).", "Together these used 24 vCPU-minutes."]}}